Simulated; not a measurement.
{"material": "amorphous InGaZnO₄", "defect": "Tl in place of Ga", "method": "These results are calculated by density functional theory, in the hybrid HSE06 unless a key names another functional. The film is modelled by 6 periodic cells, with no surface, which were chosen from 8 for a low energy and a wide gap. First the learned potential PET-MAD-S 1.6 quenched them from the melt at about 60 K/ps, with springs to keep hot anions from pairing. r²SCAN then aged each by keeping whichever of over 100 local disturbances lowered it, and r²SCAN+rVV10 relaxed it to zero stress. Plain r²SCAN then relaxed its atoms once more. Each site is a random Ga atom of a cell. The film only relaxes about the defect, and isn't melted or annealed with it, so an impurity that was there during growth may be bonded otherwise. Our plane-wave PAW DFT code relaxed each charge at fixed volume and spin, first in r²SCAN (500 eV) from distorted starts and from the neighbouring charges' structures, and then in HSE06 (450 eV) from the best of those, at the k-point (¼, ¼, ¼), with Γ too for the band edges. Spin–orbit coupling and zero-point motion are left out. Charged cells have Kumagai and Oba's correction, and vertical levels that of Gake et al., both in our own code, with the film's dielectric constants from perturbation theory in r²SCAN, at Γ in one to three of its cells.", "known_error": "In our tests, mostly on vacancies, H and main-group guests in oxides and nitrides, a site's thermodynamic level in HSE06 moved by 0.05 eV in VASP at the same structures (root mean square), by 0.2 in a cell four times as large, and by 0.2 with 60% more starts, which moved a mean of six sites by 0.1. Most hardly moved, and a few by 1 eV or more. Those starts moved HSE06's vertical levels by 0.4 eV, and formation energies in both HSE06 and r²SCAN by 0.2, apart from two sites in Si₃N₄. Where we compared them, HSE06's gaps of such cells lay from about 1.5 eV under measured ones (SiO₂ and AlN) to about 1 over (Nb₂O₅), so whether a level near an edge is in a real film's gap isn't settled.", "check_against_measurements": "In HSE06, eleven vertical levels in amorphous oxides were 0.9 eV from measured absorption, photoemission and detrapping energies (root mean square), which misses our bar of 0.6, though an absorption also has the attraction that these leave out. The error in a change was 1.2 eV, against 2.1 for predicting none. HSE06's thermodynamic levels in two silicate glasses failed against redox potentials in melts: under 80% of pairs were in order, and changes were worse than predicting none. A melt compensates each charge and these cells don't, and the errors follow the defect's charge, by about 1 eV for each unit.", "definitions": "A level is the Fermi level at which two relaxed charges are equal in energy, whatever barrier lies between them. A vertical level keeps the atoms of its first charge, and has no attraction between electron and hole. Each method's edges are its own highest filled and lowest empty levels of the same cell with nothing added. They can be tail states, and they and the film's own traps can lie on the miscoordinated atoms that a fast quench leaves. U is the level at which a charge gains an electron less that at which it loses one. It is given only at sites where every carrier is on or beside the defect, and the spin on the Tl changes in both steps with no bond between anions made or broken, so its mean needn't be the difference of the mean levels. A carrier counts as spread if under about half of it lies in a sphere of 15 atoms' volume. So small a cell can't hold a shallow, hydrogen-like state. A state with no unpaired electron is spin-restricted. Each method has its own state of each charge, which is the lowest that it found, except that one with a spread carrier has to be 0.7 eV lower to count, and one with a carrier trapped elsewhere 0.5 eV. Charges that weren't tried can be lower, as the film itself can trap further carriers. A bond is any contact within 0.45 Å of the covalent radii's sum that no third atom bridges at over 80°. Formation energies have the Fermi level at the method's own valence edge, and exchange atoms with hcp Tl and α-Ga. They leave out what the glass itself gained, where undoing the defect shows a gain. If the Tl held all the change, its formal valence would be the charge plus 3.", "charges_tried": ["+1", "0", "−1", "−2"], "sites": 6, "levels": [{"charges": "+1/0", "above_valence_edge_in_hse06_ev": {"mean": 0.46, "standard_deviation": 0.23, "sites": 6}, "below_conduction_edge_in_hse06_ev": {"mean": 2.23, "standard_deviation": 0.31, "sites": 6}, "above_valence_edge_by_site_in_hse06_ev": [0.32, 0.41, 0.5, 0.13, 0.76, 0.64], "above_valence_edge_where_all_carriers_are_on_or_beside_the_defect_in_hse06_ev": {"mean": 0.37, "standard_deviation": 0.21, "sites": 4}, "above_valence_edge_in_r2scan_ev": {"mean": 0.0, "standard_deviation": 0.06, "sites": 6}, "notes_on_hse06": ["At 4 of the 6 sites the spin changes on the atoms beside the Tl, and hardly on the Tl itself.", "At 2 of the 6 sites a carrier lies mainly on the film's atoms beyond the defect's first neighbours at charge +1, in a trap that the film has anyway or that the defect made."]}, {"charges": "0/−1", "above_valence_edge_in_hse06_ev": {"mean": 3.02, "standard_deviation": 0.38, "sites": 5}, "below_conduction_edge_in_hse06_ev": {"mean": -0.3, "standard_deviation": 0.36, "sites": 5}, "above_valence_edge_by_site_in_hse06_ev": [3.64, 2.84, 2.9, 3.1, null, 2.64], "above_valence_edge_in_r2scan_ev": {"mean": 1.98, "standard_deviation": 0.36, "sites": 5}, "notes_on_hse06": ["At 4 of the 6 sites it lies above the conduction edge, so charge −1 is at best metastable.", "At 1 of the 6 sites there is no value, as a carrier is spread over the cell at charge −1."]}, {"charges": "−1/−2", "above_valence_edge_in_hse06_ev": {"mean": 2.28, "standard_deviation": 0.35, "sites": 5}, "below_conduction_edge_in_hse06_ev": {"mean": 0.45, "standard_deviation": 0.35, "sites": 5}, "above_valence_edge_by_site_in_hse06_ev": [2.36, 2.48, 1.88, 2.7, null, 1.98], "above_valence_edge_in_r2scan_ev": {"mean": 1.4, "standard_deviation": 0.38, "sites": 5}, "notes_on_hse06": ["At 3 of the 6 sites neither charge is the lowest anywhere in the gap.", "At 1 of the 6 sites there is no value, as a carrier is spread over the cell at charge −1."]}, {"charges": "0/−2", "above_valence_edge_in_hse06_ev": {"mean": 2.68, "standard_deviation": 0.28, "sites": 6}, "below_conduction_edge_in_hse06_ev": {"mean": 0.01, "standard_deviation": 0.31, "sites": 6}, "above_valence_edge_by_site_in_hse06_ev": [3.0, 2.66, 2.39, 2.9, 2.81, 2.31], "above_valence_edge_in_r2scan_ev": {"mean": 1.72, "standard_deviation": 0.29, "sites": 6}, "notes_on_hse06": ["At 4 of the 6 sites it lies above the conduction edge, so charge −2 is at best metastable."]}], "vertical_levels": [{"from_charge": "+1", "to_charge": "0", "above_valence_edge_in_hse06_ev": {"mean": 1.8, "standard_deviation": 0.14, "sites": 4}, "below_conduction_edge_in_hse06_ev": {"mean": 0.94, "standard_deviation": 0.14, "sites": 4}, "above_valence_edge_by_site_in_hse06_ev": [1.63, 1.74, null, 1.87, null, 1.96], "notes_on_hse06": ["At 2 of the 6 sites there is no value, as a carrier lay away from the defect, the orbital nearest the gap wasn't the defect's, the changed state wasn't found on it, or a calculation failed. The mean leaves such sites out."]}, {"from_charge": "−1", "to_charge": "0", "above_valence_edge_in_hse06_ev": {"mean": 1.67, "standard_deviation": 0.28, "sites": 5}, "below_conduction_edge_in_hse06_ev": {"mean": 1.06, "standard_deviation": 0.29, "sites": 5}, "above_valence_edge_by_site_in_hse06_ev": [1.57, 1.62, 1.86, 2.01, null, 1.29], "notes_on_hse06": ["At 1 of the 6 sites there is no value, as a carrier lay away from the defect, the orbital nearest the gap wasn't the defect's, the changed state wasn't found on it, or a calculation failed. The mean leaves such sites out."]}, {"from_charge": "−1", "to_charge": "−2", "above_valence_edge_in_hse06_ev": {"mean": 3.39, "standard_deviation": 0.13, "sites": 5}, "below_conduction_edge_in_hse06_ev": {"mean": -0.66, "standard_deviation": 0.13, "sites": 5}, "above_valence_edge_by_site_in_hse06_ev": [3.36, 3.34, 3.45, 3.57, null, 3.23], "notes_on_hse06": ["At 5 of the 6 sites it lies within the conduction band.", "At 1 of the 6 sites there is no value, as a carrier lay away from the defect, the orbital nearest the gap wasn't the defect's, the changed state wasn't found on it, or a calculation failed. The mean leaves such sites out."]}, {"from_charge": "−2", "to_charge": "−1", "above_valence_edge_in_hse06_ev": {"mean": 1.23, "standard_deviation": 0.3, "sites": 6}, "below_conduction_edge_in_hse06_ev": {"mean": 1.46, "standard_deviation": 0.26, "sites": 6}, "above_valence_edge_by_site_in_hse06_ev": [1.45, 1.34, 0.95, 1.66, 0.91, 1.05]}], "u_by_charge_in_hse06_ev": {"−1": {"mean": -0.75, "standard_deviation": 0.4, "sites": 5}}, "states_in_hse06": [{"charge": "+1", "sites_by_where_its_carriers_lie": {"on or beside the defect": 4, "some trapped elsewhere in the film": 2}, "sites_where_it_is_the_lowest_of_the_charges_tried_somewhere_in_the_gap": 6, "sites_by_unpaired_electrons": {"1": 6}, "sites_by_element_with_most_spin": {"O": 6}, "the_guests_spin_and_bonds_are_of": "the 4 of these sites with no carrier elsewhere", "spin_on_the_added_Tl_where_the_state_has_unpaired_electrons": {"mean": 0.0, "standard_deviation": 0.0, "sites": 4}, "bonds_of_the_added_Tl": {"O": {"mean_number": 5.0, "mean_length_angstrom": 2.23}}, "formation_energy_in_r2scan_ev": {"mean": 3.77, "standard_deviation": 0.2, "sites": 6}}, {"charge": "0", "sites_where_it_is_the_lowest_of_the_charges_tried_somewhere_in_the_gap": 6, "sites_by_unpaired_electrons": {"0": 6}, "bonds_of_the_added_Tl": {"O": {"mean_number": 4.7, "mean_length_angstrom": 2.19}}, "formation_energy_in_r2scan_ev": {"mean": 3.77, "standard_deviation": 0.22, "sites": 6}}, {"charge": "−1", "sites_by_where_its_carriers_lie": {"on or beside the defect": 5, "some spread over the cell": 1}, "sites_where_it_is_the_lowest_of_the_charges_tried_somewhere_in_the_gap": 0, "sites_by_unpaired_electrons": {"1": 5}, "sites_by_element_with_most_spin": {"Tl": 5}, "spin_on_the_added_Tl_where_the_state_has_unpaired_electrons": {"mean": 0.31, "standard_deviation": 0.02, "sites": 5}, "bonds_of_the_added_Tl": {"O": {"mean_number": 4.2, "mean_length_angstrom": 2.31}, "Zn": {"mean_number": 0.2, "mean_length_angstrom": 2.81}, "Ga": {"mean_number": 0.2, "mean_length_angstrom": 2.75}}, "formation_energy_in_r2scan_ev": {"mean": 5.73, "standard_deviation": 0.4, "sites": 5}}, {"charge": "−2", "sites_by_where_its_carriers_lie": {"on or beside the defect": 6}, "sites_where_it_is_the_lowest_of_the_charges_tried_somewhere_in_the_gap": 2, "sites_by_unpaired_electrons": {"0": 6}, "bonds_of_the_added_Tl": {"O": {"mean_number": 2.7, "mean_length_angstrom": 2.35}, "Zn": {"mean_number": 1.0, "mean_length_angstrom": 2.73}, "Ga": {"mean_number": 0.2, "mean_length_angstrom": 2.66}, "In": {"mean_number": 0.2, "mean_length_angstrom": 2.85}}, "formation_energy_in_r2scan_ev": {"mean": 7.2, "standard_deviation": 0.55, "sites": 6}}], "film": {"cells": 6, "atoms_in_a_cell": {"Ga": 15, "In": 15, "O": 60, "Zn": 15}, "atoms_of_all_its_cells_by_number_of_bonds_in_r2scan": {"Ga": {"4": 48, "5": 37, "6": 5}, "In": {"5": 43, "6": 47}, "O": {"2": 1, "3": 147, "4": 210, "5": 2}, "Zn": {"3": 1, "4": 60, "5": 28, "6": 1}}, "density_in_r2scan_rvv10_g_per_cm3": 6.09, "static_dielectric_constant_in_r2scan": 12.78, "electronic_dielectric_constant_in_r2scan": 4.14, "gap_in_hse06_ev": 2.69, "gap_in_r2scan_ev": 1.5, "cells_found_to_trap_one_hole_stably_with_nothing_added_in_hse06": "6 of 6", "level_of_that_hole_above_valence_edge_in_hse06_ev": {"mean": 0.62, "standard_deviation": 0.11, "sites": 6}, "cells_found_to_trap_one_electron_stably_with_nothing_added_in_hse06": "0 of 6"}, "run_times": ["a batch of r²SCAN relaxations in our DFT code, 148 runs (105 atoms): 16 to 934 s each on 16 vCPUs (AMD EPYC, Intel Xeon).", "a batch of r²SCAN single points in our DFT code, 6 runs (105 atoms): 10 to 14 s each on 16 vCPUs (AMD EPYC).", "a batch of HSE06 relaxations in our DFT code, 48 runs (105 atoms): 92 to 2,372 s each on 16 vCPUs (AMD EPYC).", "a batch of HSE06 single points in our DFT code, 12 runs (105 atoms): 35 to 673 s each on 16 vCPUs (AMD EPYC)."]}